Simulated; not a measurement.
{"formula": "K3TbSi3O8(OH)2", "space_group": "Pnma", "property": "Bader charges", "method": {"name": "r²SCAN, with Bader's analysis of the density", "program": "our DFT code", "known_error": "In our tests on ten compounds of lanthanides with 4f in the core, our DFT code's charge on the lanthanide was 0.03 to 0.08 e higher than VASP's, and no other element's differed by more."}, "notes": ["Sites are numbered by element in the order of the structure's list, and are given only where an element's atoms differ by 0.05 e or more.", "A Bader charge is not an oxidation state: in a salt it's usually smaller, and in an alloy it also counts how the atoms share the space.", "Our own script averages the atoms' charges, and gives any maximum of the density on a bond between two like atoms of a non-metal or metalloid to those atoms.", "The remaining notes are on the crystal's structure and ground state.", "Tb is calculated as trivalent, with its 4f electrons held in the core, so their moment and levels are left out. Its PAW file is pslibrary's, regenerated with an added f projector that was set by agreement with VASP.", "Tb's filled 4f level can really lie above the anions' bands, and narrow the gap greatly.", "The gap in r²SCAN is usually too narrow, unless a real 4f level lies inside it."], "structure": {"cell": {"a": 13.219, "b": 13.505, "c": 5.892}, "sites": [["K", "4c", 0.1267, 0.25, 0.0773], ["K", "8d", 0.1373, 0.017, 0.4162], ["Tb", "4c", 0.4587, 0.25, 0.9174], ["H", "8d", 0.0722, 0.0621, 0.8892], ["Si", "4c", 0.2478, 0.25, 0.5824], ["Si", "8d", 0.0986, 0.6021, 0.9155], ["O", "4c", 0.1273, 0.25, 0.5678], ["O", "4c", 0.294, 0.25, 0.8326], ["O", "8d", 0.0313, 0.6291, 0.136], ["O", "8d", 0.043, 0.6279, 0.6809], ["O", "8d", 0.1313, 0.0174, 0.9174], ["O", "8d", 0.2115, 0.6532, 0.9344]], "relaxed_in": "r²SCAN", "starting_structure": "a measured one from the Crystallography Open Database"}, "values": {"mean_charges_e": {"K": 0.87, "Tb": 2.28, "H": 0.63, "Si": 3.31, "O": -1.61}, "charges_of_unlike_sites_e": {"O1": -1.61, "O2": -1.61, "O3": -1.6, "O4": -1.62, "O5": -1.52, "O6": -1.7}, "mean_basin_volumes_Å3": {"K": 20.2, "Tb": 14.0, "H": 1.5, "Si": 2.8, "O": 17.7}}, "ground_state": {"method": "r²SCAN", "program": "our DFT code", "energy_above_hull_meV_per_atom": 0, "magnetic_order_without_4f_moments": "none"}, "run_times": {"this_property": ["Our DFT code, r²SCAN single point with Bader charges (76 atoms, 40 k-points): 81 s on 16 vCPUs (AMD EPYC)."]}}